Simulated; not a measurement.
{"what": "the Ge 2p and Si 2p XPS lines at a defect", "defect": "a vacancy of Si", "place": "8.9 Å into the Si₀.₇₅Ge₀.₂₅ from interface 2, strained Si₀.₇₅Ge₀.₂₅(001) under SiO₂", "stack": "SiO₂ on strained Si₀.₇₅Ge₀.₂₅(001)", "series": ["XPS lines: the Si vacancy in a stack of SiO₂ on strained Si₀.₇₅Ge₀.₂₅(001), by its depth at interface 2, strained Si₀.₇₅Ge₀.₂₅(001) under SiO₂"], "model": "The clean cell has 208 atoms and is 10.9 × 10.9 Å in the plane. It repeats 18 Å of Si₀.₇₅Ge₀.₂₅ and 12 Å of amorphous SiO₂, with no vacuum. In the plane the Si₀.₇₅Ge₀.₂₅ has r²SCAN's lattice constant of Si (a = 5.444 Å). The alloy is ordered, but its atoms that bond to the film's anions are all Si, and so are those that bear H. Its band edges are those of a 16-atom cell of another order, which in r²SCAN lay within 0.06 eV (about 10% of the gap) of the mean of six random 64-atom ones. The film is one small, fully bonded network of about 2.2 g/cm³, which stands in for the glass. The channel's atoms with one, two and three bonds to O number 2, 5 and 2 at interface 1, and 2, 5 and 0 at interface 2. The cell has the bonds of a model of SiO₂ on Si(001). That is one of 48 networks that were annealed by switching bonds under a model of springs, with six H atoms on chosen sorts of site. The learned potential PET-MAD relaxed the lowest, and r²SCAN chose among eight for a low energy, a clean gap, a small field in the channel and a usual density. The cell was aged until 47 anneals and pushes with PET-MAD proposed nothing that r²SCAN put 0.01 eV lower. r²SCAN then relaxed its atoms and its period. A real interface has many local structures, and this is only one. The disorder of so small a cell leaves a built-in field of about 0.5 V/nm in the film, in HSE06, which shifts its levels with depth. The alloy's order has two planes of pure Si and two of half Ge in turn, which a trend with depth will follow. The three planes beside interface 2 have no Ge.", "method": "XPS binding energies by ΔSCF in VASP 6.6.1, with plane waves to 420 eV and PAW potentials, in the screened hybrid HSE06, the meta-GGA r²SCAN and the GGA PBEsol, each self-consistent. A binding energy is the total energy with one core electron taken from one atom, less the ground state's, with the atoms held. The valence electrons relax about the hole. The hole is spherical and has no spin, and the other core electrons are frozen, so there are no multiplets, spin–orbit splittings, satellites or widths. The structures were relaxed beforehand in our DFT code's HSE06. The runs have the one k-point (¼, ¼, ¼). The electron leaves the cell, and the hole's periodic images are removed by this study's own solution of Komsa and Pasquarello's model, with the layers' calculated optical permittivities. That leaves a lone hole at its nearest interface, with the thick layer on each side going on for ever, and with any layer of under 8.5 Å between them as it is. No layer has free carriers. The defect has the lowest form that a search found near its site, from starts that were built by rule or proposed by learned potentials. It's named as it was built, and its bonds show what it became. Only a few of the added and near atoms have a hole. Most near ones were picked for a bond to an added atom or for the largest change of their potential in our DFT code, so they aren't typical. Each charge has the spin that a search for lower electronic states found in our DFT code, and keeps it with the hole. Of the charges that stayed at the defect, those given are up to three that HSE06 has lowest as the Fermi level crosses the gap of Si₀.₇₅Ge₀.₂₅, with the one at its top, and the neutral one of a bare O vacancy. None under −4 was tried, and those over +4 only for some impurities and added protons. The defect's own images are removed by that model too, with static permittivities, and its cell is lined up with the clean stack at the far atoms. The PAW files are Ge_d_GW, H, O and Si_GW. VASP's warning from BRMIX comes once, as a charged cell's run starts from neutral atoms' densities, and is harmless there. Where mixing didn't settle, a run went on by direct minimisation, and any error from FEXCP is that first try's.", "known_errors": "Against measurements, this study's HSE06 values (r²SCAN's at metals) were off on average by 0.32 eV (28.4%) in 55 shifts of atoms at interfaces or defects (with the right sign in 50 of the 51 of 0.3 eV or more), 0.33 eV (12.1%) in 16 shifts between layers (with the right sign in 16 of the 16 of 0.3 eV or more) and 0.42 eV (42% of a typical shift of 1 eV) in 38 lines counted from another element's or from a metal's Fermi level. Our marks are 25% with nine right signs in ten for each of the first two groups, and 0.5 eV for the third. By those, the first misses. Without GeO₂'s values, whose miss led us to change Ge's PAW file, the first group was 0.29 eV (26.6%) off, and the first misses. 49 more measured values have no calculated one. A measured peak's assignment to a bonding is itself often inferred, and some were measured on another shell, as Ga's and Ge's 3d. Of the shifts in the first two groups, Ge's 5 were 0.70 eV (39%) off, too small; Si's 36 were 0.20 eV (10.8%) off. As a test of the frozen core, HSE06's shifts between gas molecules were set against all-electron ΔSCF in PySCF: Ge 2p was, on average over 4 shifts, 0.04 eV (1%) too large; Si 2p was, on average over 5 shifts, 0.26 eV (12%) too large. In r²SCAN, a cell of twice the area moved six shifts in three clean stacks by up to 0.04 eV (4% of a shift of 1 eV), and a 4 × 4 mesh of k-points by up to 0.01. A shift between two layers includes this model's interface dipole. Its error can only be judged from the band offsets, which have the functional's own error too. Over this study's defects the size checks average 0.02, 0.03 and 0.07 eV at charges 0, ±1 and ±2 (about 9, 3 and 6% of the initial-state changes), though far-reaching forms have none. At ±3 and ±4, where few have one, the correction for the defect's images averages 0.4 eV (25%). No higher charge has one, so those are the least sure. ", "notes": ["The Fermi levels given are this cell's. With the changes of HSE06's energies in a cell of twice the area, another charge is the lowest over 15% of the gap, and charge −1 is never the lowest.", "An unpaired electron splits the lines of the atoms that it lies on, and the values are of the mean.", "No value is given where the hole pulls an empty level under the filled ones, and draws electrons into it, which sudden photoemission need not do. That is so in PBEsol for Ge59 in charge 0, and in r²SCAN and PBEsol for Ge59 in charge −1.", "No value is given where it wasn't run, as r²SCAN's hole had drawn electrons into an empty level. That is so in HSE06 for Ge59 in charge −1."], "conventions": "A shift is positive where the binding energy is higher, and counts from a layer's mean line in the clean stack: Ge 2p and Si 2p from that of the Si₀.₇₅Ge₀.₂₅. A mean line is that of the layer's regular inner atoms, with their mean initial state and the mean screening of up to three of them. A shift's initial-state part is that of the core's Kohn–Sham level in the ground state, and its final-state part is the rest, which comes from how the hole is screened. Each binding energy is calculated as a difference from the same line in a gas, and put on an absolute scale by the measured Si 2p at 107.3 eV in SiH₄ (as given in Ozaki, arXiv:1607.05544, 2016). A shift uses no measured value. The valence edge of Si₀.₇₅Ge₀.₂₅ is its bulk's, at the layer's middle in the clean stack, in each functional's own bands, and a crystal's includes spin–orbit coupling. Its distance from this cell's last filled level is our DFT code's, with r²SCAN's for PBEsol. A measurement from the Fermi level is higher by that level's height over the edge. An IAO charge is an atom's charge in our DFT code's intrinsic atomic orbitals, in HSE06, without the hole. Atoms keep their numbers in the clean stack. A depth counts from the plane that divides two layers, which an interface's own atoms can lie on either side of. Both interfaces are strained Si₀.₇₅Ge₀.₂₅(001) under SiO₂. Added atoms follow the last. A change is an atom's binding energy with the defect, less its own in the clean stack. Places in Å count from the defect's centre, with z across the layers. A size check is what a cell of twice the area, relaxed again, would add to a line's initial-state part, going by the potential at that atom in our DFT code's HSE06. The values don't include it.", "mean_lines_of_the_clean_stack": [{"line": "Si 2p", "layer": "Si₀.₇₅Ge₀.₂₅", "inner_atoms": 56, "of_which_a_hole_counts_in_the_mean": 1, "shift_eV": "the zero", "Si 2p binding energy from the valence edge of Si₀.₇₅Ge₀.₂₅, eV": {"HSE06": 99.41, "r²SCAN": 99.53, "PBEsol": 99.84}, "standard_deviation_of_their_initial_state_shifts_in_PBEsol_eV": 0.09, "slope_of_the_layer's_initial_state_shifts_along_z_in_PBEsol_eV_per_nm": -0.04, "part of the line that is screening by the other layers, in the continuum model, eV": 0.02}, {"line": "Ge 2p", "layer": "Si₀.₇₅Ge₀.₂₅", "inner_atoms": 16, "of_which_a_hole_counts_in_the_mean": 1, "shift_eV": "the zero", "Ge 2p binding energy from the valence edge of Si₀.₇₅Ge₀.₂₅, less that of gaseous GeH₄ from the vacuum, eV": {"HSE06": -7.94, "r²SCAN": -7.82, "PBEsol": -7.57}, "standard_deviation_of_their_initial_state_shifts_in_PBEsol_eV": 0.03, "slope_of_the_layer's_initial_state_shifts_along_z_in_PBEsol_eV_per_nm": -0.04, "part of the line that is screening by the other layers, in the continuum model, eV": 0.03}, {"line": "Si 2p", "layer": "amorphous SiO₂", "inner_atoms": 17, "of_which_a_hole_counts_in_the_mean": 3, "shift_eV": {"HSE06": 4.19, "r²SCAN": 4.3, "PBEsol": 3.9}, "Si 2p binding energy from the valence edge of Si₀.₇₅Ge₀.₂₅, eV": {"HSE06": 103.6, "r²SCAN": 103.83, "PBEsol": 103.75}, "standard_deviation_of_their_initial_state_shifts_in_PBEsol_eV": 0.22, "slope_of_the_layer's_initial_state_shifts_along_z_in_PBEsol_eV_per_nm": 0.67, "part of the line that is screening by the other layers, in the continuum model, eV": -0.24}], "the_same_atoms_in_the_clean_stack": [{"atom": "Ge59", "place": "7.7 Å into the Si₀.₇₅Ge₀.₂₅ from interface 1", "bonds_angstrom": {"Si49": 2.374, "Si70": 2.38, "Si56": 2.383, "Ge67": 2.419}, "iao_charge": -0.07, "Ge 2p shift, eV": {"HSE06": -0.02, "r²SCAN": -0.02, "PBEsol": -0.02}, "parts_of_PBEsol's_shift_eV": {"initial_state": -0.02, "final_state": 0.0}}, {"atom": "Si43", "place": "7.5 Å into the Si₀.₇₅Ge₀.₂₅ from interface 2", "bonds_angstrom": {"Si40": 2.341, "Si56": 2.345, "Si51": 2.352, "Ge35": 2.392}, "iao_charge": 0.02, "Si 2p shift, eV": {"HSE06": -0.01, "r²SCAN": -0.01, "PBEsol": -0.01}, "parts_of_PBEsol's_shift_eV": {"initial_state": -0.02, "final_state": 0.01}}, {"atom": "Ge71", "place": "6.3 Å into the Si₀.₇₅Ge₀.₂₅ from interface 1", "bonds_angstrom": {"Si79": 2.384, "Si64": 2.386, "Si80": 2.399, "Ge63": 2.426}, "iao_charge": -0.07, "Ge 2p shift, eV": {"HSE06": 0.04, "r²SCAN": 0.03, "PBEsol": 0.03}, "parts_of_PBEsol's_shift_eV": {"initial_state": 0.03, "final_state": 0.0}}], "with_the_defect": [{"charge": "0", "net_spin_moment_mu_B": 0, "Fermi levels at which our DFT code's HSE06 has it lowest of the charges that stayed at the defect, in eV over the valence edge of Si₀.₇₅Ge₀.₂₅ where that layer comes nearest, in a gap of 0.91 eV": [0.0, 0.47], "place": "8.9 Å into the Si₀.₇₅Ge₀.₂₅ from interface 2", "atoms_with_a_hole": [{"atom": "Ge59", "which": "2.0 Å from the defect's centre", "place": "8.1 Å into the Si₀.₇₅Ge₀.₂₅ from interface 1", "bonds_angstrom": {"Si70": 2.399, "Si49": 2.407, "Ge67": 2.579}, "bond_angles_degrees": [97, 97, 108], "iao_charge": -0.04, "Ge 2p shift, eV": {"HSE06": 0.06, "r²SCAN": -0.05}, "change_eV": {"HSE06": 0.09, "r²SCAN": -0.02}, "size_check_eV": -0.09}, {"atom": "Si43", "which": "2.0 Å from the defect's centre", "place": "7.9 Å into the Si₀.₇₅Ge₀.₂₅ from interface 2", "bonds_angstrom": {"Si51": 2.349, "Si40": 2.351, "Ge35": 2.548}, "bond_angles_degrees": [98, 98, 108], "iao_charge": -0.01, "Si 2p shift, eV": {"HSE06": -0.01, "r²SCAN": -0.12, "PBEsol": -0.12}, "parts_of_PBEsol's_shift_eV": {"initial_state": 0.32, "final_state": -0.44}, "change_eV": {"HSE06": 0.01, "r²SCAN": -0.1, "PBEsol": -0.11}, "parts_of_PBEsol's_change_eV": {"initial_state": 0.34, "final_state": -0.45}, "size_check_eV": 0.13}, {"atom": "Ge71", "which": "3.6 Å from the defect's centre", "place": "6.5 Å into the Si₀.₇₅Ge₀.₂₅ from interface 1", "bonds_angstrom": {"Si80": 2.411, "Ge63": 2.434, "Si79": 2.455, "Si64": 2.531}, "iao_charge": -0.06, "Ge 2p shift, eV": {"HSE06": 0.07, "r²SCAN": 0.02, "PBEsol": 0.0}, "parts_of_PBEsol's_shift_eV": {"initial_state": 0.07, "final_state": -0.07}, "change_eV": {"HSE06": 0.03, "r²SCAN": -0.02, "PBEsol": -0.03}, "parts_of_PBEsol's_change_eV": {"initial_state": 0.04, "final_state": -0.07}, "size_check_eV": 0.05}], "near_atoms_angstrom": {"Si43": [1.03, 1.43, -0.98], "Ge59": [0.99, -1.42, 1.03], "Si64": [-1.0, 1.44, 1.01], "Si48": [-1.06, -1.43, -1.03], "Ge39": [-2.51, 0.0, -2.51], "Ge71": [-2.47, 0.11, 2.58], "Ge35": [2.56, 0.09, -2.51], "Ge67": [2.54, -0.04, 2.57], "Si40": [-0.06, 2.72, -2.61], "Si38": [0.02, -2.77, -2.64], "Si72": [-0.03, 2.72, 2.71], "Si53": [-2.69, -2.74, 0.03], "Si51": [2.68, 2.76, 0.02], "Si49": [2.71, -2.74, -0.02], "Si55": [-2.68, 2.76, -0.02], "Si70": [-0.03, -2.74, 2.75], "Si75": [1.26, 1.32, 4.05]}, "PBEsol's initial-state changes of the near atoms' lines, with no hole, eV": {"Si43 2p": 0.34, "Ge59 2p": 0.22, "Si64 2p": 0.54, "Si48 2p": 0.27, "Ge39 2p": 0.09, "Ge71 2p": 0.04, "Ge35 2p": 0.08, "Ge67 2p": 0.0, "Si40 2p": -0.07, "Si38 2p": -0.09, "Si72 2p": -0.08, "Si53 2p": -0.17, "Si51 2p": -0.17, "Si49 2p": -0.02, "Si55 2p": 0.0, "Si70 2p": -0.07, "Si75 2p": -0.05}}, {"charge": "−1", "net_spin_moment_mu_B": 1, "hirshfeld_spins_in_dft's_HSE06": {"Ge59": 0.38}, "Fermi levels at which our DFT code's HSE06 has it lowest of the charges that stayed at the defect, in eV over the valence edge of Si₀.₇₅Ge₀.₂₅ where that layer comes nearest, in a gap of 0.91 eV": [0.48, 0.59], "place": "8.9 Å into the Si₀.₇₅Ge₀.₂₅ from interface 2", "atoms_with_a_hole": [{"atom": "Ge59", "which": "2.3 Å from the defect's centre", "place": "7.7 Å into the Si₀.₇₅Ge₀.₂₅ from interface 1", "bonds_angstrom": {"Si70": 2.38, "Si49": 2.391, "Ge67": 2.419}, "bond_angles_degrees": [106, 108, 109], "iao_charge": -0.1, "size_check_eV": 0.04}, {"atom": "Si43", "which": "2.1 Å from the defect's centre", "place": "7.8 Å into the Si₀.₇₅Ge₀.₂₅ from interface 2", "bonds_angstrom": {"Si51": 2.342, "Si40": 2.361, "Ge35": 2.49}, "bond_angles_degrees": [99, 100, 108], "iao_charge": -0.07, "Si 2p shift, eV": {"HSE06": -0.62, "r²SCAN": -0.63, "PBEsol": -0.55}, "parts_of_PBEsol's_shift_eV": {"initial_state": -0.27, "final_state": -0.28}, "change_eV": {"HSE06": -0.61, "r²SCAN": -0.62, "PBEsol": -0.53}, "parts_of_PBEsol's_change_eV": {"initial_state": -0.25, "final_state": -0.28}, "size_check_eV": 0.03}, {"atom": "Ge71", "which": "3.6 Å from the defect's centre", "place": "6.5 Å into the Si₀.₇₅Ge₀.₂₅ from interface 1", "bonds_angstrom": {"Si80": 2.418, "Ge63": 2.429, "Si79": 2.445, "Si64": 2.594}, "iao_charge": -0.12, "Ge 2p shift, eV": {"HSE06": -0.49, "r²SCAN": -0.5, "PBEsol": -0.45}, "parts_of_PBEsol's_shift_eV": {"initial_state": -0.35, "final_state": -0.1}, "change_eV": {"HSE06": -0.53, "r²SCAN": -0.54, "PBEsol": -0.48}, "parts_of_PBEsol's_change_eV": {"initial_state": -0.38, "final_state": -0.1}, "size_check_eV": 0.01}], "near_atoms_angstrom": {"Si64": [-0.93, 1.0, 0.71], "Si48": [-1.35, -1.11, -1.03], "Si43": [1.09, 1.4, -1.03], "Ge59": [1.32, -1.36, 1.37], "Si72": [-0.05, 2.48, 2.52], "Ge71": [-2.47, 0.06, 2.57], "Si38": [-0.06, -2.56, -2.5], "Ge35": [2.59, 0.11, -2.55], "Si55": [-2.6, 2.62, -0.06], "Si40": [-0.04, 2.72, -2.63], "Ge39": [-2.71, 0.05, -2.67], "Si53": [-2.72, -2.69, 0.02], "Si51": [2.7, 2.75, 0.0], "Si49": [2.75, -2.72, 0.03], "Ge67": [2.77, -0.03, 2.77], "Si70": [0.02, -2.75, 2.8], "Si41": [1.33, -4.02, -1.29]}, "PBEsol's initial-state changes of the near atoms' lines, with no hole, eV": {"Si64 2p": 0.62, "Si48 2p": -0.23, "Si43 2p": -0.25, "Ge59 2p": -0.33, "Si72 2p": -0.18, "Ge71 2p": -0.38, "Si38 2p": -0.07, "Ge35 2p": -0.19, "Si55 2p": -0.14, "Si40 2p": -0.34, "Ge39 2p": -0.35, "Si53 2p": -0.42, "Si51 2p": -0.41, "Si49 2p": -0.2, "Ge67 2p": -0.3, "Si70 2p": -0.32, "Si41 2p": -0.26}}, {"charge": "−2", "net_spin_moment_mu_B": 0, "Fermi levels at which our DFT code's HSE06 has it lowest of the charges that stayed at the defect, in eV over the valence edge of Si₀.₇₅Ge₀.₂₅ where that layer comes nearest, in a gap of 0.91 eV": [0.59, 0.91], "place": "8.9 Å into the Si₀.₇₅Ge₀.₂₅ from interface 2", "new_bonds_angstrom": {"Si43–Si64": 2.55, "Si48–Si64": 2.62, "Ge59–Si64": 2.72}, "broken_bonds_angstrom": {"Si55–Si64": 2.65}, "atoms_with_a_hole": [{"atom": "Ge59", "which": "2.1 Å from the defect's centre", "place": "7.7 Å into the Si₀.₇₅Ge₀.₂₅ from interface 1", "bonds_angstrom": {"Si70": 2.392, "Ge67": 2.427, "Si49": 2.468, "Si64": 2.721}, "iao_charge": -0.17, "Ge 2p shift, eV": {"HSE06": -1.01, "r²SCAN": -0.99, "PBEsol": -0.85}, "parts_of_PBEsol's_shift_eV": {"initial_state": -0.72, "final_state": -0.13}, "change_eV": {"HSE06": -0.99, "r²SCAN": -0.96, "PBEsol": -0.83}, "parts_of_PBEsol's_change_eV": {"initial_state": -0.7, "final_state": -0.13}, "size_check_eV": -0.1}, {"atom": "Si43", "which": "2.1 Å from the defect's centre", "place": "7.8 Å into the Si₀.₇₅Ge₀.₂₅ from interface 2", "bonds_angstrom": {"Si40": 2.346, "Si51": 2.356, "Ge35": 2.466, "Si64": 2.554}, "iao_charge": -0.06, "Si 2p shift, eV": {"HSE06": -0.87, "r²SCAN": -0.87, "PBEsol": -0.75}, "parts_of_PBEsol's_shift_eV": {"initial_state": -0.6, "final_state": -0.15}, "change_eV": {"HSE06": -0.86, "r²SCAN": -0.85, "PBEsol": -0.73}, "parts_of_PBEsol's_change_eV": {"initial_state": -0.58, "final_state": -0.15}, "size_check_eV": 0.03}, {"atom": "Ge71", "which": "3.5 Å from the defect's centre", "place": "6.5 Å into the Si₀.₇₅Ge₀.₂₅ from interface 1", "bonds_angstrom": {"Si80": 2.423, "Ge63": 2.445, "Si79": 2.45, "Si64": 2.709}, "iao_charge": -0.18, "Ge 2p shift, eV": {"HSE06": -0.96, "r²SCAN": -0.95, "PBEsol": -0.83}, "parts_of_PBEsol's_shift_eV": {"initial_state": -0.75, "final_state": -0.08}, "change_eV": {"HSE06": -1.0, "r²SCAN": -0.98, "PBEsol": -0.86}, "parts_of_PBEsol's_change_eV": {"initial_state": -0.77, "final_state": -0.09}, "size_check_eV": 0.01}], "near_atoms_angstrom": {"Si64": [-0.65, 0.75, 0.62], "Si48": [-1.36, -1.09, -1.1], "Si43": [1.1, 1.41, -1.11], "Ge59": [1.13, -1.16, 1.38], "Si72": [-0.04, 2.4, 2.5], "Ge71": [-2.41, 0.08, 2.57], "Si55": [-2.51, 2.53, -0.03], "Si38": [-0.07, -2.56, -2.52], "Ge35": [2.62, 0.12, -2.57], "Si49": [2.65, -2.62, 0.09], "Si53": [-2.71, -2.67, 0.02], "Si40": [-0.06, 2.74, -2.65], "Ge39": [-2.74, 0.06, -2.69], "Si51": [2.69, 2.74, 0.0], "Si70": [0.05, -2.74, 2.81], "Ge67": [2.77, -0.06, 2.79], "Si41": [1.31, -3.99, -1.27]}, "PBEsol's initial-state changes of the near atoms' lines, with no hole, eV": {"Si64 2p": 0.45, "Si48 2p": -0.55, "Si43 2p": -0.58, "Ge59 2p": -0.7, "Si72 2p": -0.48, "Ge71 2p": -0.77, "Si55 2p": -0.42, "Si38 2p": -0.32, "Ge35 2p": -0.42, "Si49 2p": -0.29, "Si53 2p": -0.59, "Si40 2p": -0.61, "Ge39 2p": -0.59, "Si51 2p": -0.59, "Si70 2p": -0.63, "Ge67 2p": -0.6, "Si41 2p": -0.44}}], "agreement_of_the_functionals_on_the_changes": {"margin": 0.1, "all methods": {"on_each_atom's_sign": {"agree": 5, "disagree": 0, "too_close_to_tell": 3}, "on_each_pair's_order": {"agree": 22, "disagree": 0, "too_close_to_tell": 6}}, "r²SCAN against HSE06": {"on_each_atom's_sign": {"agree": 5, "disagree": 0, "too_close_to_tell": 3}, "on_each_pair's_order": {"agree": 23, "disagree": 0, "too_close_to_tell": 5}, "mean_difference": -0.0287, "mean_absolute_difference_as_percent_of_the_mean_size": 8.5, "mean_absolute_difference_in_changes_between_atoms_as_percent_of_their_mean_size": 11.7}, "PBEsol against HSE06": {"on_each_atom's_sign": {"agree": 5, "disagree": 0, "too_close_to_tell": 2}, "on_each_pair's_order": {"agree": 17, "disagree": 0, "too_close_to_tell": 4}, "mean_difference": 0.0543, "mean_absolute_difference_as_percent_of_the_mean_size": 18.4, "mean_absolute_difference_in_changes_between_atoms_as_percent_of_their_mean_size": 24.4}}, "median minutes for one hole on 32 CPUs, with each functional starting from the last one's orbitals": {"PBEsol": 3.4, "r²SCAN": 4.2, "HSE06": 19.3}, "run_times": ["single points of the ground state in VASP, in PBEsol, then r²SCAN, then HSE06, 4 runs (207 to 208 atoms): 1,990 to 3,833 s each on 32 vCPUs (AMD EPYC).", "single points with a core hole in VASP, in PBEsol, then r²SCAN, then HSE06, 16 runs (207 to 208 atoms): 1,045 to 3,189 s each on 32 vCPUs (AMD EPYC, Intel Xeon).", "single points with a core hole in VASP, in PBEsol, then r²SCAN, 3 runs (207 atoms): 307 to 997 s each on 32 vCPUs (AMD EPYC, Intel Xeon).", "single points with a core hole and no empty bands in VASP, from PBEsol's ground state, in PBEsol (207 atoms): 297 s on 32 vCPUs (AMD EPYC)."]}